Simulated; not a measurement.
{"formula": "Ag3SbSe4", "space_group": "Pmn2_1", "property": "self-trapping of a carrier as a small polaron", "of": {"carrier": "electron"}, "method": {"name": "r²SCAN+rVV10 supercell at one k-point, searched from several distortions in PBEsol, with the carrier's self-interaction avoided by taking its energy from an orbital of the distorted, neutral cell and its forces from a run with a twentieth of it", "program": "VASP 6.6.1, with our DFT code for the permittivities", "known_error": "In 34 cases in oxides and halides, of which only three were free holes, it agreed with measurement on whether a carrier traps itself."}, "notes": ["A starting distortion around a single atom was calculated for Ag and Sb, and for no other element.", "Only a few of the crystal's bonds and sites were distorted, so a trap elsewhere isn't ruled out.", "The values leave out spin–orbit coupling.", "The remaining notes are on the crystal's structure and ground state.", "r²SCAN+rVV10 puts Cu's and Ag's filled d levels too high, so such a compound's gap is typically 0.6 to 1.1 eV too narrow, and can close."], "caution": "The crystal's structure or ground state is in some doubt; see the notes after the results.", "values": {"trapping_energy_eV": 0.0}, "structure": {"cell": {"a": 8.137, "b": 7.531, "c": 6.805}, "sites": [["Ag", "2a", 0, 0.1641, 0], ["Ag", "4b", 0.203, 0.2804, 0.3669], ["Sb", "2a", 0, 0.8039, 0.3981], ["Se", "2a", 0, 0.0964, 0.5783], ["Se", "2a", 0, 0.8192, 0.0285], ["Se", "4b", 0.2454, 0.6238, 0.5025]], "relaxed_in": "r²SCAN+rVV10", "starting_structure": "a guess, made by putting other elements into another crystal's structure, and relaxing or resizing it with learned potentials"}, "ground_state": {"method": "r²SCAN+rVV10", "program": "our DFT code", "energy_above_hull_meV_per_atom": 46, "magnetic_order": "none"}, "notes_on_the_results": {"notes": ["The supercell has 48 atoms, and its images lie 10.2 Å apart. In that cell, at one mean-value k-point, away from Γ, VASP relaxed four starting distortions with PBEsol, in which none bound the electron, and then the likeliest of them with r²SCAN+rVV10. In r²SCAN+rVV10, at that k-point, the undistorted cell's lowest empty orbital is 63% on Se, 21% on Sb and 16% on Ag, counting only what lies within spheres about the atoms, which would miss much of it if it is s-like.", "No self-trapped electron was found. From the likeliest starting structure it spread too far to count as localised in both functionals, even when the forces that it exerts on the atoms were artificially increased. So the trapping energy is given as 0. A large polaron, wider than the cell, isn't ruled out.", "The remaining notes are on the crystal's structure and ground state.", "The crystal's relaxation moved far from the starting structure.", "The ground state's band edges weren't searched for again with spin–orbit coupling, so its gap with that may be too wide."]}, "run_times": {"this_property": ["Our DFT code, r²SCAN single point, 2 runs (16 atoms): 21 s (24 k-points) and 41 s (96 k-points) on 4 vCPUs (AMD EPYC).", "Our DFT code, r²SCAN single point with band energies (16 atoms, 54 k-points, bands at 63 k-points): 28 s on 16 vCPUs (AMD EPYC).", "Our DFT code, r²SCAN single point with band energies, 2 runs (16 atoms, 54 k-points): 34 s (bands at 9 k-points) and 35 s (bands at 7 k-points) on 4 vCPUs (AMD EPYC).", "Our DFT code, r²SCAN DFPT permittivity and Born charges with their ground state (16 atoms, 24 k-points): 6.6 min on 16 vCPUs (AMD EPYC).", "Our DFT code, r²SCAN DFPT Γ-point phonons with their ground state (16 atoms, 24 k-points): 52 min on 16 vCPUs (AMD EPYC).", "pydefect, finite-size charge corrections: 4 s on 4 vCPUs (AMD EPYC)."]}}